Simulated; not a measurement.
{"material": "amorphous Si₆₇B₃₃ oxynitride with 18% N", "nominal_atomic_percent": {"B": 12.3, "N": 11.29, "O": 51.44, "Si": 24.97}, "how_its_cells_were_made": "The learned potential PET-MAD-S 1.6 cooled 6 melts of about 102 atoms (starting temperature 4300 to 4500 K) at 120 K/ps, with its pressure corrected to DFT's, to 45% of their starting temperature, and then to 300 K in a few ps. VASP, in r²SCAN+rVV10 without spin, then relaxed each glass's atoms and volume at 0 K. Springs kept the hot anions from pairing. So fast a quench leaves more disorder than a real glass has, and the composition may really crystallise or unmix.", "caution": "Some of these results are doubtful; see the notes after them.", "cells": 6, "density": {"method": "The volume that VASP's r²SCAN+rVV10 gave after the learned potential's quench.", "known_error": "It was 4% from the measured density (root mean square) in 45 oxide glasses and dense films.", "g_per_cm3": 2.24}, "thermal_conductivity": {"method": "Calculated by the harmonic theory of Allen and Feldman, in r²SCAN+rVV10 without spin, by our plane-wave PAW DFT code. That relaxed each cell's atoms again at its volume, to 0.003 eV/Å, and found its force constants by perturbation theory, at 500 eV and Γ. They were interpolated to 4×4×4 wavevectors, with the long-ranged forces of the Born charges. A mode's diffusivity sums its couplings to the others by the heat flux, and we gave that sum's delta function a Gaussian's standard deviation of 1.7 meV, which is four spacings of the lower half of the modes. The modes have Bose–Einstein statistics, and the structure is frozen at every temperature. Anharmonicity, the long free paths of sound waves, any electrons' heat and a film's interfaces are left out.", "known_error": "It usually reads low, and it failed its check on films. For about 55 bulk oxide glasses at room temperature, it gave a median 0.8 of the measured value, and 0.65 to 1.1 for eight in ten. About a quarter of those were measured as diffusivities, which we multiplied by our own heat capacities. For 19 oxide and nitride films the median was 0.8 too, but that range was 0.5 to 1.6, and it predicted the changes between one laboratory's films no better than assuming none. In–Zn and In–Ga–Zn oxides read 0.45 to 0.75, and no oxide of Hf or Zr could be checked. Other temperatures are nearly unchecked, and the cold values can be much lower still, as Si₃N₄'s was at 100 K.", "numerical_tests": "In tests on three to fourteen oxide cells each, other k-points, a higher cutoff or HSE06 moved the value at 300 K by under 2%. Twice the atoms moved Al₂O₃'s by 2%, and SiO₂'s by −1 ± 8%. VASP's force constants, with our own sum, agreed within 3% in two cells.", "at_300_k_w_per_m_k": 0.879, "its_standard_error_over_the_cells": 0.03, "by_cell_at_300_k_w_per_m_k": {"1": 0.848, "2": 0.758, "3": 0.962, "4": 0.926, "5": 0.91, "6": 0.868}, "thermal_diffusivity_at_300_k_mm2_per_s": 0.512, "by_temperature_w_per_m_k": {"100 K": 0.41, "150 K": 0.583, "200 K": 0.71, "250 K": 0.805, "300 K": 0.879, "400 K": 0.982, "500 K": 1.05, "600 K": 1.09}}, "minimum_thermal_conductivity": {"method": "Cahill and Pohl's formula, for comparison, with the speeds of sound from Voigt's averages of VASP's r²SCAN+rVV10 elastic constants. For those a learned potential proposed how the ions follow a strain.", "known_error": "For about 75 oxides and nitrides, the value at 300 K was a median 1.0 times the measured one, and 0.7 to 1.6 for eight in ten. Such cells' Young's moduli average about a fifth under the measured ones, so the speeds are probably a tenth low.", "longitudinal_and_transverse_speeds_km_per_s": [6.06, 3.49], "at_300_k_w_per_m_k": 1.1, "at_high_temperature_w_per_m_k": 1.3}, "thermodynamics": {"method": "Our harmonic sums over the same r²SCAN+rVV10 modes of our DFT code, at constant volume.", "known_error": "They weren't checked against measurements. They leave out anharmonicity, expansion, the glass transition and the configurational entropy.", "heat_capacity_j_per_g_k": {"100 K": 0.259, "150 K": 0.412, "200 K": 0.546, "250 K": 0.663, "300 K": 0.764, "400 K": 0.922, "500 K": 1.03, "600 K": 1.11}, "vibrational_entropy_at_300_k_j_per_k_and_mole_of_atoms": 12.8, "zero_point_energy_mev_per_atom": 114.0}, "vibrations": {"method": "Our sums over the same harmonic r²SCAN+rVV10 modes and Allen–Feldman diffusivities of our DFT code, with the cells pooled. A participation ratio is 1 where all atoms share a mode's energy equally.", "known_error": "They weren't checked against measurements. In four cells of various glasses, VASP's wavenumbers agreed within about 5 cm⁻¹ (root mean square). So small a cell describes the lowest band poorly, and overstates a localised mode's participation ratio.", "columns": ["per cent of the modes", "their mean diffusivity in mm²/s", "per cent of the conductivity at 300 K", "their mean participation ratio at Γ", "per cent of the infrared intensity at Γ, by the Born charges of every cell"], "by_wavenumber_per_cm": {"0 to 200": [15.7, 0.781, 41.7, 0.43, 0.2], "200 to 400": [21.9, 0.546, 35.5, 0.45, 3.2], "400 to 600": [16.8, 0.34, 13.2, 0.41, 9.3], "600 to 800": [13.6, 0.308, 6.3, 0.29, 7.3], "800 to 1000": [10.9, 0.142, 1.5, 0.19, 17.9], "1000 to 1200": [12.7, 0.217, 1.4, 0.18, 36.2], "1200 to 1400": [5.6, 0.19, 0.3, 0.09, 15.2], "1400 to 1600": [2.1, 0.194, 0.1, 0.06, 7.2], "1600 to 1800": [0.1, 0.05, 0.0, 0.03, 0.6], "1800 to 2000": [0.3, 0.062, 0.0, 0.02, 1.8], "2000 to 2200": [0.2, 0.051, 0.0, 0.02, 1.1]}}, "dielectric_response": {"method": "Perturbation theory in r²SCAN+rVV10 by our DFT code, on a shifted 2×2×2 mesh, with the ions' part from the harmonic modes at Γ. One soft mode can dominate that part in a cell, so these are medians over every cell.", "known_error": "These weren't themselves checked against measurements. In 356 oxide cells both constants were a median 2% above those of a method in VASP, whose static constant erred by about 25% against measured oxides. That one was 1.6 to 1.8 times too high for five of nine films with much La or Zr, and only 0.4 to 0.6 of the four highest measured constants, those of Nb₂O₅, SrTa₂O₆, LaLuO₃ and a bismuth borate.", "electronic_dielectric_constant": 2.42, "static_dielectric_constant": 4.26, "mean_born_charges_e": {"B": 2.11, "N": -1.92, "O": -1.67, "Si": 3.25}}, "notes_on_the_results": {"caution": ["In these cells, as last relaxed in r²SCAN+rVV10 by our DFT code, boron has only two neighbours within 2 Å at 8 of 75 sites. The learned potential's fast quench often leaves such atoms, which a real glass needn't have. In r²SCAN+rVV10, cells with them typically have a harmonic mode at 1,800 to 2,100 cm⁻¹, which cells without them lack."]}, "run_times": ["r²SCAN+rVV10 relaxation, perturbation theory with a field and Allen–Feldman sums in our DFT code, 6 runs (99 to 102 atoms): 400 to 469 s each on 16 vCPUs (AMD EPYC)."]}